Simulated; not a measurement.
{"material": "amorphous Mg₀.₈Si₀.₂O₁.₂ on monolayer MoSe₂", "family": "amorphous insulators on monolayer channels", "design": {"channel": "MoSe2", "host": "Mg", "guest": "Si", "share": 0.2, "nitrogen": 0}, "what": "one cell of amorphous Mg₀.₈Si₀.₂O₁.₂", "formula": "Mg48O72Si12", "method": "Quenched from the melt with the learned potential PET-MAD, which also gave the vibrations, and relaxed with its cell in r²SCAN (our DFT code). The gap with vibrations is from one snapshot, so its difference from the gap at rest is noisy. A gap is at Γ. It passes over one filled level for every 20 anions, and up to as many empty ones that are spread over fewer than ten atoms. The optical permittivity is from r²SCAN in VASP.", "check_against_measurements": {"summary": "This method failed its check, against 20 barriers for holes by photoemission on MoS₂ and WS₂ of one or more layers. A change of insulator was 1.31 eV off (root mean square), where 0.5 was allowed and predicting no change gives 1.28. The values were 1.0 eV off, and the worst, one each of TiO₂ and ZnO, 2.5 eV. Three changes of channel on silica were 0.95 eV off, against 0.57. Six conduction edges by internal photoemission were from 0.4 eV too low to 1.4 eV too high. These figures are from before hydrogen was tethered to the anions in the melt. The channel's gap, which the barrier for electrons subtracts, is unchecked, as are the density, the permittivity and the bonds.", "properties": {}}, "caveats": ["By our own rule, a cell is partly crystallised if its cations' strongest Bragg peak is over half a perfect crystal's. Glassy ones have 0.15 to 0.4 of it, and some lie between.", "The hybrid's gaps of these glasses can miss those of real films by about 2 eV either way. Silica's is 9.9 eV against a measured 8.9 (Afanas'ev and Stesmans, 2000)."], "quench_ps": 13.8, "partly_crystallised": false, "density_g_cm3": 2.806, "optical_permittivity_zz": 2.659, "gap_ev": {"r2scan": 3.919, "hse06": 4.935, "dielectric_dependent_pbe0": 6.889, "dielectric_dependent_pbe0_with_vibrations": 6.511}, "cations": {"Mg": {"anions_around": 4.521, "median_bond_angstrom": 2.024}, "Si": {"anions_around": 4.0, "median_bond_angstrom": 1.633}}, "largest_force_left_ev_angstrom": 0.035, "structure_from_learned_potential": {"lattice_angstrom": [[11.639, 0.0, 0.0], [0.0, 11.639, 0.0], [0.0, 0.0, 11.639]], "sites_fractional": [["Mg", 0.9281, 0.7873, 0.8735], ["O", 0.7983, 0.4366, 0.3903], ["Mg", 0.8202, 0.6168, 0.1154], ["O", 0.3814, 0.3675, 0.6953], ["O", 0.1675, 0.2264, 0.5395], ["O", 0.6109, 0.051, 0.4661], ["Mg", 0.5528, 0.6671, 0.4973], ["O", 0.6274, 0.7496, 0.6256], ["O", 0.778, 0.1346, 0.0826], ["Mg", 0.5709, 0.1768, 0.5914], ["Si", 0.4786, 0.9377, 0.1467], ["O", 0.9493, 0.491, 0.8904], ["Mg", 0.3859, 0.605, 0.9262], ["Mg", 0.5861, 0.7321, 0.9873], ["Mg", 0.2661, 0.3349, 0.8204], ["Mg", 0.1206, 0.5313, 0.8093], ["Mg", 0.7558, 0.1643, 0.4175], ["O", 0.3809, 0.2285, 0.9036], ["O", 0.1839, 0.2854, 0.1139], ["Si", 0.3603, 0.0048, 0.582], ["O", 0.4371, 0.61, 0.297], ["Mg", 0.1465, 0.4178, 0.5691], ["Mg", 0.022, 0.2745, 0.8241], ["Mg", 0.7915, 0.7996, 0.6125], ["Mg", 0.3882, 0.8526, 0.3869], ["O", 0.1347, 0.1602, 0.8824], ["O", 0.5484, 0.0272, 0.2331], ["Mg", 0.1303, 0.8299, 0.3291], ["O", 0.9904, 0.6565, 0.1326], ["O", 0.692, 0.5127, 0.7819], ["O", 0.2955, 0.4405, 0.4621], ["Mg", 0.3342, 0.2614, 0.5707], ["O", 0.2524, 0.5779, 0.161], ["O", 0.4223, 0.9941, 0.0299], ["Si", 0.8908, 0.4051, 0.9869], ["O", 0.1229, 0.8286, 0.1499], ["O", 0.5406, 0.9589, 0.8064], ["O", 0.2102, 0.9315, 0.9004], ["O", 0.8748, 0.6992, 0.7252], ["Mg", 0.7146, 0.2043, 0.9271], ["Mg", 0.8554, 0.5349, 0.7564], ["Mg", 0.2323, 0.712, 0.6025], ["Si", 0.8703, 0.1214, 0.1862], ["O", 0.8935, 0.8317, 0.0529], ["O", 0.2825, 0.7619, 0.757], ["Si", 0.3929, 0.5636, 0.174], ["Mg", 0.234, 0.4325, 0.0791], ["Mg", 0.2595, 0.9066, 0.0842], ["O", 0.6316, 0.2301, 0.7656], ["O", 0.0185, 0.0233, 0.6518], ["O", 0.3675, 0.888, 0.2185], ["O", 0.9095, 0.6159, 0.4763], ["O", 0.2197, 0.076, 0.1056], ["O", 0.739, 0.0396, 0.8845], ["Si", 0.2352, 0.1826, 0.1957], ["Mg", 0.9979, 0.6657, 0.6089], ["Mg", 0.0936, 0.0147, 0.8127], ["O", 0.4659, 0.2635, 0.4592], ["O", 0.0947, 0.7191, 0.8873], ["O", 0.9006, 0.2118, 0.7279], ["O", 0.9731, 0.0555, 0.1205], ["Si", 0.2177, 0.7924, 0.8742], ["O", 0.081, 0.806, 0.6063], ["Mg", 0.5754, 0.7117, 0.2431], ["O", 0.9249, 0.142, 0.4555], ["Mg", 0.5088, 0.0874, 0.9121], ["Mg", 0.0687, 0.174, 0.0438], ["Mg", 0.0148, 0.2592, 0.3661], ["O", 0.8636, 0.4533, 0.1129], ["Mg", 0.1509, 0.6736, 0.0667], ["Si", 0.8922, 0.4737, 0.4844], ["O", 0.1431, 0.1722, 0.2986], ["O", 0.3458, 0.0233, 0.4403], ["Mg", 0.0059, 0.1889, 0.5937], ["O", 0.5548, 0.8073, 0.3888], ["O", 0.5704, 0.8361, 0.12], ["O", 0.2273, 0.9805, 0.6248], ["O", 0.8602, 0.4458, 0.6189], ["O", 0.2876, 0.7451, 0.9863], ["O", 0.9103, 0.2438, 0.2369], ["O", 0.4349, 0.8901, 0.5914], ["O", 0.1236, 0.3714, 0.7404], ["Mg", 0.6671, 0.9369, 0.3441], ["O", 0.1321, 0.5779, 0.6416], ["Mg", 0.6027, 0.9109, 0.564], ["Mg", 0.6384, 0.3727, 0.4342], ["Mg", 0.193, 0.0996, 0.4331], ["Mg", 0.84, 0.7229, 0.3628], ["O", 0.7022, 0.2615, 0.5385], ["O", 0.3981, 0.42, 0.1648], ["O", 0.9484, 0.9535, 0.8579], ["O", 0.7976, 0.863, 0.4562], ["O", 0.699, 0.5936, 0.991], ["Mg", 0.3167, 0.603, 0.4154], ["Mg", 0.9172, 0.9753, 0.3957], ["O", 0.2472, 0.7558, 0.4196], ["Mg", 0.4632, 0.317, 0.0395], ["O", 0.7089, 0.8115, 0.8735], ["O", 0.7571, 0.3741, 0.9382], ["Mg", 0.6345, 0.1573, 0.1673], ["O", 0.253, 0.4863, 0.9203], ["O", 0.5742, 0.199, 0.0209], ["O", 0.0908, 0.9603, 0.4406], ["Mg", 0.3859, 0.3535, 0.3389], ["Mg", 0.4256, 0.4812, 0.5805], ["O", 0.4712, 0.6221, 0.0775], ["O", 0.5068, 0.6824, 0.8421], ["Mg", 0.7658, 0.3074, 0.6789], ["O", 0.8011, 0.044, 0.2847], ["O", 0.4098, 0.1192, 0.6396], ["Mg", 0.7966, 0.3663, 0.2412], ["O", 0.9589, 0.827, 0.2883], ["O", 0.3925, 0.6492, 0.572], ["Si", 0.1003, 0.9376, 0.5795], ["Mg", 0.659, 0.6781, 0.7721], ["Si", 0.9834, 0.7951, 0.1523], ["Mg", 0.8623, 0.99, 0.9991], ["Si", 0.6753, 0.9347, 0.815], ["O", 0.3622, 0.2041, 0.2486], ["Si", 0.6622, 0.4825, 0.9153], ["O", 0.9592, 0.2862, 0.9798], ["Mg", 0.4981, 0.3174, 0.8017], ["O", 0.5337, 0.4302, 0.9279], ["O", 0.665, 0.2667, 0.29], ["Mg", 0.4759, 0.1205, 0.3651], ["Mg", 0.4458, 0.7621, 0.7058], ["O", 0.5624, 0.504, 0.4918], ["O", 0.012, 0.4023, 0.4596], ["O", 0.7367, 0.6744, 0.2448], ["Mg", 0.2785, 0.098, 0.9479], ["O", 0.7375, 0.9456, 0.6856], ["Mg", 0.864, 0.0469, 0.7434]]}, "structure_after_r2scan": {"lattice_angstrom": [[11.656, -0.229, 0.011], [-0.229, 11.735, -0.171], [0.011, -0.171, 11.495]], "sites_fractional": [["Mg", 0.9189, 0.786, 0.8746], ["O", 0.7971, 0.4382, 0.3938], ["Mg", 0.8189, 0.6141, 0.1194], ["O", 0.388, 0.3708, 0.699], ["O", 0.1713, 0.224, 0.5437], ["O", 0.6177, 0.0501, 0.462], ["Mg", 0.5447, 0.658, 0.4795], ["O", 0.6292, 0.737, 0.6135], ["O", 0.7748, 0.1403, 0.0812], ["Mg", 0.5765, 0.1731, 0.5916], ["Si", 0.4808, 0.9304, 0.1467], ["O", 0.9474, 0.5007, 0.8949], ["Mg", 0.3751, 0.6239, 0.9281], ["Mg", 0.5921, 0.725, 0.9846], ["Mg", 0.27, 0.3607, 0.8221], ["Mg", 0.1137, 0.5368, 0.8117], ["Mg", 0.7599, 0.1625, 0.4179], ["O", 0.3599, 0.2526, 0.9127], ["O", 0.1867, 0.291, 0.1211], ["Si", 0.3671, 0.0038, 0.5796], ["O", 0.4348, 0.6264, 0.3019], ["Mg", 0.1479, 0.4183, 0.5702], ["Mg", 0.0244, 0.2725, 0.8265], ["Mg", 0.7928, 0.7933, 0.6129], ["Mg", 0.3903, 0.8469, 0.3883], ["O", 0.1206, 0.1559, 0.8866], ["O", 0.5494, 0.0288, 0.2292], ["Mg", 0.1298, 0.8271, 0.3325], ["O", 0.9883, 0.6613, 0.1298], ["O", 0.6903, 0.505, 0.7804], ["O", 0.2916, 0.4411, 0.4639], ["Mg", 0.3389, 0.2559, 0.579], ["O", 0.2513, 0.5849, 0.1664], ["O", 0.4254, 0.9784, 0.0287], ["Si", 0.8925, 0.4102, 0.9887], ["O", 0.1225, 0.8354, 0.1517], ["O", 0.5337, 0.9212, 0.7996], ["O", 0.2048, 0.9362, 0.8987], ["O", 0.8746, 0.6973, 0.7234], ["Mg", 0.7074, 0.203, 0.9224], ["Mg", 0.854, 0.5376, 0.7597], ["Mg", 0.2358, 0.7151, 0.6043], ["Si", 0.8685, 0.1243, 0.184], ["O", 0.8925, 0.8338, 0.0535], ["O", 0.2868, 0.7662, 0.76], ["Si", 0.3915, 0.5732, 0.1775], ["Mg", 0.236, 0.4371, 0.0814], ["Mg", 0.2615, 0.9153, 0.0841], ["O", 0.6326, 0.2253, 0.7635], ["O", 0.0231, 0.021, 0.6552], ["O", 0.3703, 0.8815, 0.2194], ["O", 0.9156, 0.616, 0.475], ["O", 0.2295, 0.0836, 0.1029], ["O", 0.7076, 0.0264, 0.8963], ["Si", 0.2448, 0.191, 0.1958], ["Mg", 0.0017, 0.6662, 0.6126], ["Mg", 0.0783, 0.0085, 0.8245], ["O", 0.4689, 0.2588, 0.4669], ["O", 0.0888, 0.7258, 0.8813], ["O", 0.8999, 0.2073, 0.7289], ["O", 0.9683, 0.0611, 0.1133], ["Si", 0.2134, 0.7983, 0.8733], ["O", 0.0843, 0.8075, 0.6098], ["Mg", 0.5778, 0.7154, 0.2381], ["O", 0.929, 0.139, 0.4574], ["Mg", 0.527, 0.0501, 0.918], ["Mg", 0.0665, 0.184, 0.0491], ["Mg", 0.0239, 0.2563, 0.3688], ["O", 0.8617, 0.4548, 0.1176], ["Mg", 0.1509, 0.6764, 0.0706], ["Si", 0.8973, 0.4745, 0.4845], ["O", 0.1538, 0.1728, 0.3006], ["O", 0.3507, 0.0265, 0.4383], ["Mg", 0.0129, 0.1835, 0.5974], ["O", 0.5599, 0.8121, 0.3847], ["O", 0.5799, 0.8385, 0.1193], ["O", 0.2343, 0.9799, 0.6238], ["O", 0.8667, 0.4474, 0.621], ["O", 0.2808, 0.7554, 0.988], ["O", 0.9129, 0.2448, 0.2417], ["O", 0.4383, 0.8897, 0.5797], ["O", 0.1239, 0.3747, 0.744], ["Mg", 0.6667, 0.942, 0.329], ["O", 0.1329, 0.5797, 0.6431], ["Mg", 0.6112, 0.8978, 0.5417], ["Mg", 0.6403, 0.368, 0.4361], ["Mg", 0.1989, 0.0981, 0.4331], ["Mg", 0.8398, 0.7222, 0.3666], ["O", 0.7071, 0.2629, 0.5382], ["O", 0.3994, 0.4327, 0.1679], ["O", 0.9267, 0.9523, 0.8543], ["O", 0.7978, 0.8629, 0.4597], ["O", 0.701, 0.5892, 0.9928], ["Mg", 0.3065, 0.6015, 0.4145], ["Mg", 0.9183, 0.9742, 0.3954], ["O", 0.2434, 0.7541, 0.4222], ["Mg", 0.4573, 0.313, 0.0482], ["O", 0.7119, 0.7988, 0.8664], ["O", 0.7609, 0.3722, 0.9348], ["Mg", 0.6273, 0.1609, 0.1593], ["O", 0.2448, 0.5035, 0.9252], ["O", 0.5627, 0.1916, 0.0114], ["O", 0.0933, 0.9596, 0.4423], ["Mg", 0.408, 0.3697, 0.3542], ["Mg", 0.4191, 0.4849, 0.5819], ["O", 0.4683, 0.6324, 0.0785], ["O", 0.5048, 0.6753, 0.8386], ["Mg", 0.7718, 0.3057, 0.6816], ["O", 0.804, 0.042, 0.2809], ["O", 0.4169, 0.1162, 0.6479], ["Mg", 0.8002, 0.3638, 0.2441], ["O", 0.9573, 0.8281, 0.29], ["O", 0.3927, 0.6501, 0.569], ["Si", 0.1056, 0.9371, 0.5816], ["Mg", 0.6496, 0.6631, 0.76], ["Si", 0.9829, 0.799, 0.1515], ["Mg", 0.8481, 0.986, 0.0], ["Si", 0.671, 0.9165, 0.8103], ["O", 0.3752, 0.2181, 0.2417], ["Si", 0.6638, 0.4755, 0.9163], ["O", 0.9659, 0.2985, 0.9832], ["Mg", 0.4937, 0.3023, 0.8093], ["O", 0.5392, 0.4181, 0.9357], ["O", 0.6639, 0.264, 0.2884], ["Mg", 0.4808, 0.1248, 0.3619], ["Mg", 0.4516, 0.7753, 0.7112], ["O", 0.5375, 0.4902, 0.4599], ["O", 0.0141, 0.4039, 0.4567], ["O", 0.7343, 0.6736, 0.2476], ["Mg", 0.2708, 0.1116, 0.9393], ["O", 0.7344, 0.9393, 0.684], ["Mg", 0.8636, 0.0428, 0.7311]]}, "run_times": ["r²SCAN and HSE06 on the channel in our DFT code, 2 runs (3 to 12 atoms): 10 to 58 s each on 16 vCPUs (AMD EPYC).", "melt, quench and vibrations of the glass with PET-MAD, 6 runs (132 atoms): 2,830 to 3,625 s each on 4 vCPUs (AMD EPYC).", "r²SCAN relaxation of the glass in our DFT code, 6 runs (132 atoms): 139 to 285 s each on 16 vCPUs (AMD EPYC, Intel Xeon).", "levels of the glass in our DFT code, once with HSE06 and twice with dielectric-dependent PBE0, 6 runs (132 atoms): 309 to 537 s each on 16 vCPUs (AMD EPYC, Intel Xeon).", "melt and quench of the film with PET-MAD, 16 runs (166 atoms): 2,121 to 3,254 s each on 4 vCPUs (AMD EPYC).", "relaxation of the sheet on the film with PET-MAD and D3, 16 runs (202 atoms): 334 to 892 s each on 4 vCPUs (AMD EPYC, Intel Xeon).", "r²SCAN+rVV10 relaxation of the stack in our DFT code, 16 runs (202 atoms): 70 to 158 s each on 16 vCPUs (AMD EPYC, Intel Xeon)."]}